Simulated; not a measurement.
{"film": "amorphous In–Ga–Zn oxide (In:Ga:Zn = 1:1:2)", "defect": "an oxygen vacancy", "method": "Plane-wave PAW DFT in VASP 6.6.1, with the potentials In_d, Ga_d_GW, Zn, O and H, at 450 eV, in a periodic amorphous cell of about 72 metal atoms, made self-consistent at the one k-point (¼, ¼, ¼). Each run begins with a rough one in PBEsol, which in a charged cell gives a BRMIX warning, as it starts from neutral atoms. Every run is a single point at a structure that r²SCAN relaxed in our DFT code, in a cell that a learned potential had quenched. A defect's structure is a minimum from a search about one site. It needn't be the lowest there, nor its charge the stable one. The cell has one defect for about 100 O, and a uniform background cancels any charge. Its O are matched to the perfect film's by the least movement, which also names any vacant site, and a distance from the defect is from the nearest of that site and its H. r²SCAN and LAK are meta-GGAs, and HSE06 is a screened hybrid. A hyperfine coupling, as ESR or ENDOR sees it, is between the cell's one unpaired electron and a nucleus, with the atoms at rest, scalar relativity and no spin–orbit coupling. It has an isotropic (Fermi contact) part and a dipolar one, and its principal values include both. The core's polarisation is included for O, and left out for the metals. The nuclear g-factors are 5.586 for ¹H, −0.758 for ¹⁷O, 1.231 for ¹¹⁵In, 1.344 for ⁶⁹Ga and 0.350 for ⁶⁷Zn, from PySCF's table. An atom's spin is that within its own sphere, so the atoms' spins add up to less than one, and H's small sphere holds only about 37% of a neutral H atom's. The spread is the share of the atoms over which the spin lies, by the participation ratio of their spins' sizes. The pattern's standard deviation is that in field of all the ESR lines together, resolved splittings included, from the couplings of all the cell's In, Ga and H, taken as those isotopes, over all directions, at a g of 2 and in a much greater field. It isn't one line's width, and where one nucleus gives most of it, ESR may see separate lines. In, Ga and Zn count as bonded to O within 2.65, 2.35 and 2.5 Å, and to H within 2.45, 2.2 and 2.25, and H to O within 1.3.", "film's_making": "The film is modelled by 8 cubic, periodic and stoichiometric cells of 162 atoms, with no surface and no hydrogen of their own. A learned potential cooled each from a melt, at 30 K/ps from 1,900 to 700 K, at no pressure. Most compositions were cooled more slowly, but those like this one then tend to crystallise. r²SCAN relaxed the cells to zero pressure, though a cube keeps a shear stress of about 1 GPa, and aged them: it put a vacancy (neutral, and +2) or a proton at each O, or a hydride beside each metal atom, relaxed, undid that and relaxed again, and kept any form that was over 0.04 eV lower with no O–O or metal–metal bond. A wider search can still find lower ones. A sputtered or ALD film isn't made so, and its structure may differ.", "known_errors": "Such a form is almost never the stable one, and many sites have none. Of about 2,100, 99% lay over the mean of the two neighbouring charges in HSE06, and a neutral H atom by 1.7 to 3.2 eV. In eight small radicals in r²SCAN, each element's largest principal values were on average within 3% of those of PySCF with all electrons. In another, whose spin lies in a p orbital of O, r²SCAN's isotropic part there was 50% too large, and HSE06's 4%. At a Zn with spin in its d shell, the core's term that is left out can exceed the isotropic coupling. In six defects' cells in r²SCAN, four k-points moved the largest isotropic coupling by at most 3%, though in three the gap closed, so a larger cell, which wasn't tried, might not hold the electron so. LAK's and HSE06's values are at r²SCAN's structure, and would differ at their own. No second code has repeated a film.", "lab_check": "Against the largest principal values at ten nuclei, of interstitial Zn in ZnSe, H in CaF₂, muonium in MgO and the radicals ZnH, GaO and InO, HSE06's median miss was 5%, with eight within 30%, which passes our bars of 15% and three quarters. r²SCAN's was 5%, and LAK's 6%. But the only Ga and In among them, in GaO and InO, were 46 and 68% too small in HSE06, 30 and 44% in r²SCAN, and 10 and 12% in LAK. We found no measured coupling of a vacancy, or in a film.", "series": "Hyperfine couplings: oxygen vacancies in amorphous In–Ga–Zn oxide (In:Ga:Zn = 1:1:2)", "cell": {"name": "cell 5, site 118", "atoms_with_no_defect": "In18 Ga18 Zn36 O90", "side_Å": 12.83, "film's_density_g/cm³": 5.67}, "charge": "+1", "metals_about_the_vacant_site_in_the_perfect_film": "InGaZn", "atoms_within_4_Å_of_the_defect_or_described_below,_by_their_numbers_in_this_cell,_xyz_in_Å": "the vacant site: 0.00 0.00 0.00; Ga 22: -0.41 1.52 -0.29; In 0: -0.19 -1.76 -0.98; Zn 61: -1.62 -0.41 1.68; O 145: -1.02 1.58 1.45; O 128: 1.15 -2.13 0.56; O 89: -2.00 -1.68 0.22; O 124: -2.22 1.43 -0.95; O 74: 2.27 1.58 1.23; O 122: -1.43 -1.13 -2.54; O 149: -0.34 -0.55 3.10; O 111: 0.47 3.14 -0.44; Zn 41: -2.83 -0.44 -1.48; Zn 47: 1.10 -1.79 2.51; Ga 23: 3.26 1.50 -0.32; O 101: -3.34 0.48 1.72; In 1: -0.32 1.63 3.44; O 160: 2.82 1.64 -2.13; Zn 46: 1.46 3.41 1.23; In 7: -3.22 2.51 0.87; Ga 32: -0.83 4.44 -0.83", "electrons": "one more than O²⁻, OH⁻, H⁻ and H₂ need", "spin's_spread": {"r²SCAN": 0.042, "LAK": 0.043, "HSE06": 0.038}, "atom_with_the_most_spin_in_its_sphere": {"r²SCAN": "Ga 22", "LAK": "Ga 22", "HSE06": "Ga 22"}, "nuclei,_which_are_any_H_and_the_atoms_with_the_most_spin_or_contact_density": [{"nucleus": "⁶⁹Ga of atom 22", "neighbours": "O at 1.84, 1.85 and 1.93 Å; nearest metal Ga at 2.99 Å", "from_the_defect_Å": 1.6, "in_the_perfect_film": "O at 1.78, 1.84, 1.87 and 1.93 Å; nearest metal Zn at 2.79 Å", "moved_from_there_Å": 0.25, "spin_in_s,_p_and_d": {"r²SCAN": "0.098 0.105 0.004", "LAK": "0.099 0.100 0.003", "HSE06": "0.100 0.105 0.006"}, "isotropic_coupling_MHz": {"r²SCAN": 1889, "LAK": 1923, "HSE06": 1896}, "principal_values_MHz": {"r²SCAN": [1821, 1824, 2022], "LAK": [1851, 1855, 2062], "HSE06": [1827, 1830, 2032]}}, {"nucleus": "¹⁷O of atom 124", "neighbours_(and_how_many_O_each_metal_has)": "Ga at 1.93 Å (3 O), Zn at 2.03 Å (4 O), In at 2.19 Å (5 O), In at 2.33 Å (7 O)", "from_the_defect_Å": 2.81, "in_the_perfect_film": "Ga at 1.93 Å (4 O), Zn at 2.05 Å (4 O), In at 2.16 Å (5 O), In at 2.30 Å (7 O)", "moved_from_there_Å": 0.11, "spin_in_s,_p_and_d": {"r²SCAN": "0.005 0.051 0.000", "LAK": "0.006 0.054 0.000", "HSE06": "0.006 0.049 0.000"}, "isotropic_coupling_MHz": {"r²SCAN": -48.0, "LAK": -49.9, "HSE06": -49.9}, "principal_values_MHz": {"r²SCAN": [-37.7, -37.8, -68.4], "LAK": [-39.7, -40.0, -70.0], "HSE06": [-39.6, -40.0, -70.0]}}, {"nucleus": "¹¹⁵In of atom 0", "neighbours": "O at 2.07, 2.09, 2.10 and 2.18 Å; nearest metal Zn at 3.00 Å", "from_the_defect_Å": 2.02, "in_the_perfect_film": "O at 2.05, 2.09, 2.11, 2.14 and 2.20 Å; nearest metal Zn at 2.95 Å", "moved_from_there_Å": 0.08, "spin_in_s,_p_and_d": {"r²SCAN": "0.022 0.021 0.012", "LAK": "0.020 0.020 0.012", "HSE06": "0.025 0.022 0.012"}, "isotropic_coupling_MHz": {"r²SCAN": 665, "LAK": 570, "HSE06": 684}, "principal_values_MHz": {"r²SCAN": [634, 641, 721], "LAK": [538, 543, 628], "HSE06": [651, 656, 745]}}, {"nucleus": "¹⁷O of atom 122", "neighbours_(and_how_many_O_each_metal_has)": "Ga at 1.85 Å (4 O), Zn at 1.89 Å (4 O), In at 2.10 Å (4 O)", "from_the_defect_Å": 3.13, "in_the_perfect_film": "Ga at 1.83 Å (4 O), Zn at 1.89 Å (4 O), In at 2.14 Å (5 O)", "moved_from_there_Å": 0.04, "spin_in_s,_p_and_d": {"r²SCAN": "0.005 0.046 0.000", "LAK": "0.005 0.049 0.000", "HSE06": "0.005 0.044 0.000"}, "isotropic_coupling_MHz": {"r²SCAN": -41.6, "LAK": -43.3, "HSE06": -42.0}, "principal_values_MHz": {"r²SCAN": [-32.3, -32.6, -60.0], "LAK": [-34.1, -34.3, -61.6], "HSE06": [-32.8, -33.1, -60.0]}}, {"nucleus": "¹¹⁵In of atom 7", "neighbours": "O at 2.13, 2.17, 2.20, 2.33, 2.39, 2.46 and 2.57 Å; nearest metal Ga at 3.19 Å", "from_the_defect_Å": 4.17, "in_the_perfect_film": "O at 2.12, 2.21, 2.25, 2.30, 2.30, 2.41 and 2.52 Å; nearest metal Ga at 3.03 Å", "moved_from_there_Å": 0.07, "spin_in_s,_p_and_d": {"r²SCAN": "0.003 0.000 0.000", "LAK": "0.003 0.000 0.000", "HSE06": "0.003 0.000 0.000"}, "isotropic_coupling_MHz": {"r²SCAN": 99, "LAK": 80, "HSE06": 93}, "principal_values_MHz": {"r²SCAN": [98, 98, 100], "LAK": [79, 79, 82], "HSE06": [92, 92, 95]}}, {"nucleus": "⁶⁹Ga of atom 32", "neighbours": "O at 1.82, 1.82, 1.86 and 1.88 Å; nearest metal Ga at 2.99 Å", "from_the_defect_Å": 4.59, "in_the_perfect_film": "O at 1.82, 1.82, 1.86 and 1.88 Å; nearest metal Ga at 2.91 Å", "moved_from_there_Å": 0.08, "spin_in_s,_p_and_d": {"r²SCAN": "0.001 0.001 0.001", "LAK": "0.001 0.001 0.001", "HSE06": "0.001 0.001 0.001"}, "isotropic_coupling_MHz": {"r²SCAN": 26.1, "LAK": 22.3, "HSE06": 24.2}, "principal_values_MHz": {"r²SCAN": [24.7, 25.5, 28.2], "LAK": [20.8, 21.6, 24.6], "HSE06": [22.9, 23.6, 26.2]}}], "ESR_pattern's_standard_deviation_mT": {"whole": {"r²SCAN": 102.5, "LAK": 97.1, "HSE06": 103.9}, "without_the_nucleus_that_adds_most": {"r²SCAN": 69.2, "LAK": 59.2, "HSE06": 71.1}}, "run_times": ["r²SCAN single point with spin, and hyperfine couplings, in VASP (161 atoms): 2,613 s on 16 vCPUs (Intel Xeon).", "LAK single point with spin, and hyperfine couplings, in VASP (161 atoms): 2,988 s on 16 vCPUs (AMD EPYC).", "HSE06 single point with spin, and hyperfine couplings, in VASP (161 atoms): 3,659 s on 32 vCPUs (AMD EPYC)."]}